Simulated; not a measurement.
{"formula": "LuVO4", "space_group": "I4_1/amd", "property": "point defect", "of": {"defect": "Mo on V's site"}, "method": {"name": "HSE06 supercell at one k-point, with the atoms held where r²SCAN left them after a search in PBEsol, and corrected for its size", "program": "VASP 6.6.1, with our DFT code for the band gap and the permittivities, and pydefect 0.10.1 for the correction", "known_error": "Twenty donors' levels were 0.13 eV from measured ones on average, but the eight deeper than 0.1 eV were 0.3 off and the worst 1.2."}, "notes": ["Charges from +1 to −1 were calculated, in a supercell of 72 atoms whose images lie 9.9 Å apart. There, at one mean-value k-point, away from Γ, VASP relaxed seven defect structures with PBEsol, and then, with r²SCAN, the best at each charge that the defect held. A relaxation stops, often at its first step in the second functional, once it is predicted to gain under 4 meV more in the first or 8 meV in the second, and that gain is counted. One that runs out of steps may have up to 50 meV left. The size correction (after Kumagai and Oba) uses a static permittivity of 9.4 to 16.0 by axis.", "Only the nearest neighbours are listed, so longer bonds may be left out.", "In such a compound of V, HSE06's gap may be too wide as well as too narrow, and the levels' depths err with it.", "The remaining notes are on the crystal's structure and ground state.", "In our tests on thirteen oxides of pentavalent V, the gap in r²SCAN was from 13% narrower than the measured one to 30% wider, and more often wider."], "caution": "Some of these results are doubtful; see the notes after them.", "values": {"host_band_gap_eV": 4.48, "stable_charges": [1, 0], "further_charges_may_be_stable": true, "transition_levels": [{"charges": "+1/0", "above_valence_band_eV": null, "below_conduction_band_eV": null}]}, "structure": {"origin_choice": 2, "cell": {"a": 7.016, "c": 6.215}, "sites": [["Lu", "4a", 0, 0.75, 0.125], ["V", "4b", 0, 0.25, 0.375], ["O", "16h", 0, 0.0631, 0.1996]], "relaxed_in": "r²SCAN", "starting_structure": "a measured one from the Crystallography Open Database"}, "ground_state": {"method": "r²SCAN", "program": "our DFT code", "energy_above_hull_meV_per_atom": 0, "magnetic_order": "none"}, "notes_on_the_results": {"notes": ["VASP then ran HSE06 on two of the defect's structures and on the perfect cell, with the atoms held. Those are the states that were stable in r²SCAN or might become so, and the hybrid hasn't tested any other charge. The valence-band top is the perfect cell's highest level, moved by r²SCAN's step from its k-point to the true top, and the gap of 4.5 eV is HSE06's by our DFT code.", "As the Fermi level rises through the gap, the defect's charge goes from +1 to 0. (+1/0) isn't settled: at a charge of 0, the study in r²SCAN, with self-interaction taken out, traps its electron, and the hybrid binds it less than that study does, and by under 0.6 eV if at all, on a structure from that study. It isn't known whether the defect can turn negative.", "Counting from the valence-band top, the study from r²SCAN's energies, in the same gap, has (+1/0) at 3.63 eV. That study's energy at a charge of 0 isn't plain r²SCAN's, whose self-interaction tends to spread a carrier. The trapped electron's energy is taken from its orbital, as calculated in the same structure without that carrier.", "At a charge of +1, it has 4 O at 1.75 Å, where V had 4 O at 1.71 Å.", "With self-interaction taken out, the study in r²SCAN traps an electron 0.85 eV from the conduction-band bottom, at a charge of 0. Methods can differ by half an eV or more on such a carrier, even on one structure.", "Where Mo has a partly filled d or f shell, its levels are less sure, since its structures and spins are r²SCAN's, and a hybrid too can misplace such a shell. At a charge of −1 the extra electrons spread widely from each of the search's usual starting structures that settled in PBEsol, whose conduction band lies too low. So three distorted starting structures were relaxed again at a k-point where that band lies 0.26 eV higher. None gave a settled structure with those electrons localised in the gap. A DX centre isn't ruled out.", "These further numbers aren't settled. A state at a charge of 0 isn't counted, since a carrier is bound less than in r²SCAN with its self-interaction taken out. If it is counted, then by HSE06's own states, at +1 and 0, (+1/0) lies 0.50 eV below the conduction-band bottom.", "No starting structure put a second electron into the first one's distortion, so a state with two may lie lower than any here, which would deepen its level or add one."]}, "run_times": {"this_property": ["Our DFT code, r²SCAN single point (12 atoms, 4×4×4 k-mesh): 7 s on 4 vCPUs (AMD EPYC).", "Our DFT code, HSE06 single point (12 atoms, 32 k-points): 12 s on 16 vCPUs (AMD EPYC).", "Our DFT code, r²SCAN single point with band energies (12 atoms, 5×5×5 k-mesh, bands at 4 k-points): 6 s on 4 vCPUs (AMD EPYC).", "Our DFT code, r²SCAN DFPT Γ-point phonons, permittivity and Born charges with their ground state (12 atoms, 4×4×4 k-mesh, further k-points of its own for the field's response): 11 s on 16 vCPUs (AMD EPYC).", "pydefect, finite-size charge corrections, 11 runs: 2 to 4 s each on 4 vCPUs, summing to 26 s.", "Its runs, timed or not, include those on the perfect crystal, and the semilocal search for the defect's structures."]}}